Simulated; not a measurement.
{"formula": "ScRhGa", "space_group": "Pnma", "property": "plasma frequency and Fermi velocity", "method": {"name": "r²SCAN", "program": "The DFT code and BoltzTraP2 26.3.1", "known_error": "In our tests on 28 metals, its plasma frequencies missed the measured ones by 13% in the median and were mostly too high, most of all in the magnets Fe and FeSn, at 1.7 and 2.6 times the measured."}, "notes": ["BoltzTraP2 interpolated the bands from 440 irreducible k-points. The sums over the Fermi surface are at 300 K, without spin–orbit coupling. The plasma frequency is Drude's, unscreened. All electrons are taken to have one mean free path λ, which isn't calculated. Correlations that make electrons heavier are left out."], "structure": {"cell": {"a": 6.642, "b": 4.336, "c": 7.056}, "sites": [["Sc", "4c", 0.0086, 0.25, 0.1957], ["Rh", "4c", 0.3365, 0.25, 0.9421], ["Ga", "4c", 0.21, 0.25, 0.6087]], "relaxed_in": "r²SCAN", "starting_structure": "a calculated one from the Alexandria database"}, "values": {"plasma_frequency_eV": 3.37, "rms_fermi_velocity_1e5_m_per_s": 3.34, "resistivity_times_mean_free_path_1e-16_ohm_m2": 15.5, "lowest_plasma_frequency_eV": 2.68, "highest_plasma_frequency_eV": 4.05, "resistivity_times_mean_free_path_along_best_axis_1e-16_ohm_m2": 11.4, "resistivity_times_mean_free_path_along_worst_axis_1e-16_ohm_m2": 21.5}, "ground_state": {"method": "r²SCAN", "program": "dft", "energy_above_hull_meV_per_atom": 27, "magnetic_order": "none"}, "notes_on_the_results": {"notes": ["The plasma frequency is 4.05 eV along b, 3.25 along a and 2.68 along c, with a root mean square of 3.37. On their own k-mesh, these sums have 0.66 states per eV and atom at the Fermi level.", "The resistivity times λ is 11.4 × 10⁻¹⁶ Ω m² along b, 17.0 along a and 21.5 along c, with a harmonic mean of 15.5.", "The remaining notes are on the crystal's structure and ground state.", "Another structure of this formula, one built by analogy with a form of YRhGa, in space group Pnma too but with its atoms arranged differently, lies 8 meV per atom below the crystal."]}, "run_times": {"this_property": ["r²SCAN single point with band energies, 5 runs (12 atoms, 224 k-points): from 11 s (bands at 189 k-points) to 27 s (bands at 320 k-points) on 16 vCPUs (Intel Xeon), summing to 92 s.", "BoltzTraP2, band interpolation and Boltzmann transport, 3 runs (12 atoms, 9 bands): from 4 s (189 irreducible k-points) to 7 s (440 irreducible k-points) on 4 vCPUs (Intel Xeon), summing to 16 s.", "Together these used 26 vCPU-minutes."]}}